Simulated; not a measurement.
{"material": "amorphous LaAlO₃", "defect": "Se in place of Al", "method": "These results are calculated by density functional theory, in the hybrid HSE06 unless a key names another functional. The film is modelled by 6 periodic cells, with no surface, which were chosen from 8 for a low energy and a wide gap. First the learned potential PET-MAD-S 1.6 quenched them from the melt at about 60 K/ps, with springs to keep hot anions from pairing. r²SCAN then aged each by keeping whichever of over 100 local disturbances lowered it, and r²SCAN+rVV10 relaxed it to zero stress. Plain r²SCAN then relaxed its atoms once more. Each site is a random Al atom of a cell. The film only relaxes about the defect, and isn't melted or annealed with it, so an impurity that was there during growth may be bonded otherwise. Our plane-wave PAW DFT code relaxed each charge at fixed volume and spin, first in r²SCAN (500 eV) from distorted starts and from the neighbouring charges' structures, and then in HSE06 (450 eV) from the best of those, at the k-point (¼, ¼, ¼), with Γ too for the band edges. Spin–orbit coupling and zero-point motion are left out. Charged cells have Kumagai and Oba's correction, and vertical levels that of Gake et al., both in our own code, with the film's dielectric constants from perturbation theory in r²SCAN, at Γ in one to three of its cells.", "known_error": "In our tests, mostly on vacancies, H and main-group guests in oxides and nitrides, a site's thermodynamic level in HSE06 moved by 0.05 eV in VASP at the same structures (root mean square), by 0.2 in a cell four times as large, and by 0.2 with 60% more starts, which moved a mean of six sites by 0.1. Most hardly moved, and a few by 1 eV or more. Those starts moved HSE06's vertical levels by 0.4 eV, and formation energies in both HSE06 and r²SCAN by 0.2, apart from two sites in Si₃N₄. Where we compared them, HSE06's gaps of such cells lay from about 1.5 eV under measured ones (SiO₂ and AlN) to about 1 over (Nb₂O₅), so whether a level near an edge is in a real film's gap isn't settled.", "check_against_measurements": "In HSE06, eleven vertical levels in amorphous oxides were 0.9 eV from measured absorption, photoemission and detrapping energies (root mean square), which misses our bar of 0.6, though an absorption also has the attraction that these leave out. The error in a change was 1.2 eV, against 2.1 for predicting none. HSE06's thermodynamic levels in two silicate glasses failed against redox potentials in melts: under 80% of pairs were in order, and changes were worse than predicting none. A melt compensates each charge and these cells don't, and the errors follow the defect's charge, by about 1 eV for each unit.", "definitions": "A level is the Fermi level at which two relaxed charges are equal in energy, whatever barrier lies between them. A vertical level keeps the atoms of its first charge, and has no attraction between electron and hole. Each method's edges are its own highest filled and lowest empty levels of the same cell with nothing added. They can be tail states, and they and the film's own traps can lie on the miscoordinated atoms that a fast quench leaves. U is the level at which a charge gains an electron less that at which it loses one. It is given only at sites where every carrier is on or beside the defect, and the spin on the Se changes in both steps with no bond between anions made or broken, so its mean needn't be the difference of the mean levels. A carrier counts as spread if under about half of it lies in a sphere of 15 atoms' volume. So small a cell can't hold a shallow, hydrogen-like state. A state with no unpaired electron is spin-restricted. Each method has its own state of each charge, which is the lowest that it found, except that one with a spread carrier has to be 0.7 eV lower to count, and one with a carrier trapped elsewhere 0.5 eV. Charges that weren't tried can be lower, as the film itself can trap further carriers. A bond is any contact within 0.45 Å of the covalent radii's sum that no third atom bridges at over 80°. Formation energies have the Fermi level at the method's own valence edge, and exchange atoms with trigonal Se and fcc Al. They leave out what the glass itself gained, where undoing the defect shows a gain. If the Se held all the change, its formal valence would be the charge plus 3. An atom's spin or share is that in its Voronoi cell.", "charges_tried": ["+3", "+2", "+1", "0"], "site": "4 of 6", "place_angstrom": [11.86, 4.49, 6.2], "bonds_of_the_Al_that_was_there_in_r2scan": "O at 1.74, O at 1.74, O at 1.78, O at 1.81 Å", "the_host_cells_atoms_by_number_of_bonds_in_r2scan": {"Al": {"4": 18, "5": 3}, "La": {"5": 1, "6": 6, "7": 10, "8": 4}, "O": {"3": 24, "4": 37, "5": 2}}, "structure_before_relaxing_made_from_the_r2scan_host": {"lattice_angstrom": [[11.902, 0.351, 0.035], [0.346, 11.219, -0.423], [0.026, -0.409, 11.36]], "positions_angstrom": {"Al1": [9.3, 8.89, 8.03], "Al2": [11.75, 7.16, 7.25], "Al3": [4.35, 1.67, 6.8], "Al4": [8.43, 8.56, 0.82], "Al5": [2.98, 4.96, 9.39], "Al6": [7.0, 9.37, 9.69], "Al7": [3.85, 4.18, 2.3], "Al8": [6.9, 2.57, 5.66], "Al9": [3.5, 7.81, 3.26], "Al10": [11.81, 8.93, 9.89], "Al11": [4.44, 10.61, 8.64], "Al12": [4.52, 2.49, 10.44], "Al13": [7.47, 3.2, 0.11], "Al14": [6.92, 3.77, 2.6], "Al15": [9.24, 3.97, 4.76], "Al16": [11.14, 1.96, 3.05], "Al17": [2.06, 10.48, 10.51], "Al18": [3.44, 1.39, 0.8], "Al19": [4.9, 1.44, 3.65], "Al20": [9.99, 2.93, 9.36], "La21": [5.13, 9.78, 1.43], "La22": [1.77, 1.89, 4.65], "La23": [2.36, 7.33, 0.39], "La24": [8.06, 5.72, 7.54], "La25": [3.8, 4.68, 5.91], "La26": [9.76, 8.42, 4.97], "La27": [6.03, 10.13, 5.41], "La28": [9.62, 0.05, 11.1], "La29": [11.67, 9.86, 2.2], "La30": [1.97, 9.15, 6.77], "La31": [8.18, 0.57, 3.15], "La32": [9.5, 5.98, 2.02], "La33": [11.05, 5.88, 10.09], "La34": [6.25, 5.96, 11.46], "La35": [5.01, 7.25, 8.21], "La36": [10.38, 0.74, 6.16], "La37": [7.34, 1.38, 8.5], "La38": [1.22, 1.65, 8.37], "La39": [0.93, 6.02, 3.69], "La40": [6.2, 6.78, 4.0], "La41": [1.05, 3.59, 0.58], "O42": [6.67, 6.02, 9.24], "O43": [5.27, 9.36, 9.53], "O44": [6.36, 11.12, 3.05], "O45": [8.87, 2.27, 10.58], "O46": [7.46, 8.31, 5.11], "O47": [4.96, 0.54, 7.99], "O48": [7.23, 2.28, 1.58], "O49": [0.37, 2.91, 2.79], "O50": [3.19, 5.73, 7.82], "O51": [6.2, 2.88, 10.28], "O52": [7.64, 4.69, 0.99], "O53": [12.26, 10.57, 10.26], "O54": [4.11, 6.01, 10.33], "O55": [9.74, 10.0, 6.77], "O56": [2.66, 10.66, 8.82], "O57": [8.08, 4.72, 3.63], "O58": [3.86, 3.14, 0.79], "O59": [9.28, 10.05, 1.13], "O60": [11.23, 5.34, 0.81], "O61": [9.39, 4.5, 8.97], "O62": [1.52, 5.15, 10.35], "O63": [2.8, 2.41, 6.84], "O64": [12.05, 8.43, -0.02], "O65": [2.43, 5.17, 1.93], "O66": [9.97, 7.36, 7.38], "O67": [11.64, 3.03, 9.91], "O68": [3.3, 3.22, 9.47], "O69": [9.7, 1.56, 8.29], "O70": [3.51, 6.43, 4.32], "O71": [8.2, 3.64, 6.13], "O72": [6.38, 2.58, 3.97], "O73": [10.9, 7.7, 3.02], "O74": [7.8, 10.93, 9.62], "O75": [3.91, 0.74, 2.31], "O76": [11.94, 5.48, 7.62], "O77": [9.17, 7.18, 0.04], "O78": [2.93, 9.75, 0.13], "O79": [1.45, 4.36, 5.23], "O80": [5.48, 4.82, 2.44], "O81": [4.25, 0.88, 5.23], "O82": [11.83, 2.78, 6.47], "O83": [4.68, 8.94, 3.89], "O84": [0.63, 7.84, 8.44], "O85": [10.08, 10.42, 3.91], "O86": [5.85, 6.05, 6.28], "O87": [10.1, 9.11, 9.56], "O88": [4.31, 0.71, 10.6], "O89": [1.86, 8.15, 2.77], "O90": [4.45, 7.54, 1.73], "O91": [7.6, 8.51, 8.27], "O92": [3.75, 3.02, 3.64], "O93": [6.97, 8.97, -0.08], "O94": [0.71, -0.14, 6.87], "O95": [4.27, 9.36, 7.08], "O96": [5.56, 2.94, 6.74], "O97": [7.63, 7.64, 2.16], "O98": [1.78, 1.26, 0.33], "O99": [10.35, 1.06, 1.81], "O100": [12.06, 0.73, 3.94], "O101": [12.3, 7.82, 5.73], "O102": [7.41, 0.93, 6.06], "O103": [10.54, 5.09, 5.1], "O104": [9.74, 2.4, 4.11], "Se105": [11.86, 4.49, 6.2]}}, "gap_in_hse06_ev": 5.37, "gap_in_r2scan_ev": 4.31, "levels": [{"charges": "+3/+2", "above_valence_edge_in_hse06_ev": 1.64, "below_conduction_edge_in_hse06_ev": 3.74, "above_valence_edge_in_r2scan_ev": 0.62}, {"charges": "+2/+1", "above_valence_edge_in_hse06_ev": 0.69, "below_conduction_edge_in_hse06_ev": 4.68, "above_valence_edge_in_r2scan_ev": 0.01}, {"charges": "+1/0", "above_valence_edge_in_hse06_ev": 3.66, "below_conduction_edge_in_hse06_ev": 1.71, "above_valence_edge_in_r2scan_ev": 2.77}, {"charges": "+3/+1", "above_valence_edge_in_hse06_ev": 1.17, "below_conduction_edge_in_hse06_ev": 4.21, "above_valence_edge_in_r2scan_ev": 0.31}], "vertical_levels": [{"from_charge": "+3", "to_charge": "+2", "above_valence_edge_in_hse06_ev": 4.44, "below_conduction_edge_in_hse06_ev": 0.94}, {"from_charge": "+2", "to_charge": "+3", "above_valence_edge_in_hse06_ev": -0.66, "below_conduction_edge_in_hse06_ev": 6.04, "notes_on_hse06": ["Here it lies within the valence band."]}, {"from_charge": "+2", "to_charge": "+1", "above_valence_edge_in_hse06_ev": 2.65, "below_conduction_edge_in_hse06_ev": 2.72}, {"from_charge": "0", "to_charge": "+1", "above_valence_edge_in_hse06_ev": 0.99, "below_conduction_edge_in_hse06_ev": 4.39}], "u_by_charge_in_hse06_ev": {"+2": -0.94, "+1": 2.96}, "states_in_hse06": [{"charge": "+3", "unpaired_electrons": 0, "lowest_of_the_charges_tried_at_fermi_levels": "below 1.17 eV", "formation_energy_in_r2scan_ev": 4.2, "correction_included_in_hse06_ev": 1.23, "bonds_of_the_added_Se": "O at 1.61, O at 1.62, O at 1.64, O at 1.67 Å", "other_minima": [{"uncorrected_energy_over_this_in_hse06_ev": 1.38, "unpaired_electrons": 2, "carriers": "some trapped elsewhere in the film"}], "unpaired_electrons_tried_in_either_method": [0, 2], "starts": {"HSE06": 2, "r²SCAN": 16}, "largest_force_ev_per_angstrom": 0.022, "relaxed_positions_of_atoms_that_moved_over_0.15_angstrom": {"Al2": [13.3, 6.97, 7.51], "Al6": [7.02, 9.52, 9.63], "Al7": [3.74, 4.69, 2.47], "Al8": [6.82, 2.44, 5.69], "Al9": [3.64, 7.91, 3.09], "Al10": [11.95, 9.0, 9.88], "Al11": [4.34, 10.48, 8.47], "Al12": [4.52, 2.48, 10.74], "Al15": [9.13, 3.78, 4.76], "Al17": [2.07, 10.7, 10.64], "Al18": [3.31, 1.74, 1.23], "Al19": [5.09, 1.1, 3.77], "La21": [5.05, 10.15, 0.82], "La22": [1.94, 1.83, 4.45], "La23": [2.34, 7.43, 0.2], "La24": [7.98, 5.59, 7.51], "La25": [3.94, 4.65, 5.8], "La27": [6.2, 10.02, 5.62], "La30": [2.41, 9.41, 5.55], "La33": [10.87, 6.14, 9.97], "La36": [10.43, 0.58, 6.21], "La38": [1.41, 1.55, 8.42], "La39": [1.11, 6.16, 3.64], "La41": [0.93, 3.7, 0.49], "O42": [6.67, 6.28, 9.2], "O44": [6.38, 10.95, 2.85], "O47": [4.87, 0.58, 8.11], "O50": [2.87, 5.64, 7.79], "O55": [10.07, 9.84, 6.71], "O56": [2.78, 10.98, 9.04], "O58": [3.71, 3.45, 1.0], "O60": [10.98, 5.26, 0.47], "O61": [9.58, 4.48, 8.81], "O63": [2.8, 2.5, 6.71], "O64": [12.04, 8.56, 0.07], "O65": [2.27, 5.53, 1.74], "O66": [9.54, 7.22, 7.3], "O67": [11.7, 2.72, 9.85], "O68": [3.33, 3.12, 9.59], "O70": [3.71, 6.26, 3.8], "O71": [8.11, 3.52, 6.12], "O72": [6.26, 2.5, 4.0], "O73": [11.04, 7.53, 3.15], "O74": [7.8, 11.07, 9.84], "O75": [3.67, 1.0, 2.74], "O76": [11.95, 5.66, 7.53], "O79": [1.11, 4.33, 5.34], "O81": [4.33, 0.76, 5.33], "O82": [11.52, 3.07, 6.83], "O83": [4.54, 8.83, 4.28], "O84": [1.0, 7.66, 8.77], "O86": [5.7, 6.1, 6.29], "O87": [10.24, 9.04, 9.45], "O88": [4.43, 0.79, 11.33], "O89": [1.94, 8.37, 3.06], "O90": [4.51, 7.87, 1.56], "O91": [7.57, 9.06, 8.04], "O92": [3.24, 3.64, 3.81], "O94": [0.92, 0.06, 6.62], "O98": [1.72, 1.39, 0.63], "O101": [13.35, 7.64, 5.92], "O102": [7.28, 0.8, 6.11], "O103": [10.38, 5.03, 5.39], "O104": [9.82, 2.29, 4.22], "Se105": [11.69, 4.58, 6.33]}}, {"charge": "+2", "unpaired_electrons": 1, "carriers": "on or beside the defect", "formation_energy_in_r2scan_ev": 4.82, "correction_included_in_hse06_ev": 0.58, "bonds_of_the_added_Se": "O at 1.67, O at 1.68, O at 1.73, O at 2.06 Å", "atoms_with_most_spin": [{"atom": "O103", "spin": 0.41, "from_the_added_atom_angstrom": 2.1, "bonds": "Al at 1.79, Se at 2.06, La at 3.11, La at 3.14, La at 3.14 Å"}, {"atom": "Se105", "spin": 0.22}, {"atom": "O76", "spin": 0.18, "from_the_added_atom_angstrom": 1.7, "bonds": "Se at 1.73, Al at 1.83, La at 2.66 Å"}, {"atom": "O82", "spin": 0.11, "from_the_added_atom_angstrom": 1.7, "bonds": "Se at 1.67, La at 2.62, La at 2.74, La at 3.04 Å"}], "unpaired_electrons_tried_in_either_method": [1], "starts": {"HSE06": 1, "r²SCAN": 24}, "largest_force_ev_per_angstrom": 0.006, "relaxed_positions_of_atoms_that_moved_over_0.15_angstrom": {"Al1": [9.38, 8.77, 7.97], "Al2": [13.33, 6.9, 7.59], "Al5": [2.99, 4.84, 9.5], "Al7": [3.69, 4.68, 2.5], "Al9": [3.62, 7.88, 3.15], "Al10": [12.0, 8.99, 9.89], "Al11": [4.37, 10.47, 8.46], "Al12": [4.5, 2.46, 10.79], "Al15": [9.12, 3.89, 4.66], "Al17": [2.09, 10.7, 10.6], "Al18": [3.27, 1.71, 1.27], "Al19": [5.03, 1.12, 3.79], "La21": [5.03, 10.13, 0.84], "La23": [2.33, 7.42, 0.26], "La26": [9.77, 8.27, 5.03], "La27": [6.19, 10.03, 5.54], "La30": [2.39, 9.37, 5.61], "La33": [10.9, 6.13, 9.99], "La38": [1.36, 1.58, 8.4], "La39": [1.03, 6.14, 3.71], "La41": [0.93, 3.69, 0.52], "O44": [6.34, 10.96, 2.91], "O50": [2.97, 5.68, 7.87], "O53": [12.34, 10.67, 10.18], "O55": [9.98, 9.85, 6.72], "O56": [2.82, 11.01, 9.01], "O58": [3.65, 3.42, 1.03], "O60": [10.98, 5.26, 0.52], "O61": [9.58, 4.48, 8.82], "O64": [12.05, 8.6, 0.11], "O65": [2.22, 5.52, 1.82], "O66": [9.7, 7.17, 7.3], "O67": [11.69, 2.73, 9.87], "O68": [3.34, 3.12, 9.63], "O70": [3.71, 6.22, 3.84], "O72": [6.2, 2.52, 4.0], "O73": [11.04, 7.64, 3.11], "O75": [3.61, 0.96, 2.78], "O76": [12.23, 5.46, 7.8], "O79": [1.08, 4.42, 5.43], "O81": [4.31, 0.76, 5.37], "O82": [11.64, 3.0, 6.67], "O83": [4.54, 8.79, 4.32], "O84": [1.08, 7.65, 8.83], "O87": [10.29, 9.0, 9.46], "O88": [4.42, 0.77, 11.4], "O89": [1.93, 8.37, 3.15], "O90": [4.47, 7.88, 1.6], "O91": [7.61, 8.78, 8.14], "O92": [3.26, 3.6, 3.85], "O94": [0.9, 0.02, 6.65], "O98": [1.7, 1.37, 0.61], "O101": [13.33, 7.62, 6.0], "O103": [10.34, 5.19, 4.88], "Se105": [11.6, 4.64, 6.4]}}, {"charge": "+1", "unpaired_electrons": 0, "carriers": "on or beside the defect", "lowest_of_the_charges_tried_at_fermi_levels": "above 1.17 eV and below 3.66 eV", "formation_energy_in_r2scan_ev": 4.83, "correction_included_in_hse06_ev": 0.18, "bonds_of_the_added_Se": "O at 1.69, O at 1.70, O at 1.72 Å", "unpaired_electrons_tried_in_either_method": [0, 2], "starts": {"HSE06": 1, "r²SCAN": 36}, "largest_force_ev_per_angstrom": 0.025, "relaxed_positions_of_atoms_that_moved_over_0.15_angstrom": {"Al1": [9.42, 8.74, 7.96], "Al2": [13.31, 6.81, 7.61], "Al5": [2.99, 4.81, 9.54], "Al7": [3.65, 4.65, 2.54], "Al10": [12.02, 8.96, 9.87], "Al11": [4.41, 10.43, 8.44], "Al12": [4.49, 2.42, 10.83], "Al14": [6.74, 3.73, 2.56], "Al15": [9.14, 4.1, 4.57], "Al17": [2.12, 10.64, 10.59], "Al18": [3.24, 1.66, 1.3], "Al19": [5.02, 1.12, 3.81], "La21": [5.04, 10.1, 0.87], "La26": [9.77, 8.2, 4.99], "La27": [6.19, 10.01, 5.49], "La30": [2.38, 9.28, 5.64], "La33": [10.92, 6.1, 10.04], "La36": [10.41, 0.59, 6.19], "La38": [1.4, 1.53, 8.44], "O44": [6.36, 10.95, 2.94], "O50": [2.98, 5.64, 7.91], "O51": [6.14, 2.79, 10.4], "O53": [12.37, 10.64, 10.14], "O55": [9.99, 9.81, 6.69], "O56": [2.87, 10.95, 9.02], "O57": [7.81, 4.7, 3.55], "O58": [3.61, 3.37, 1.06], "O60": [11.0, 5.25, 0.57], "O61": [9.59, 4.46, 8.86], "O64": [12.07, 8.61, 0.1], "O65": [2.18, 5.48, 1.88], "O66": [9.75, 7.14, 7.29], "O67": [11.69, 2.68, 9.9], "O68": [3.33, 3.09, 9.67], "O70": [3.73, 6.16, 3.87], "O72": [6.19, 2.52, 3.99], "O73": [11.07, 7.77, 3.03], "O75": [3.61, 0.91, 2.79], "O76": [12.26, 5.35, 7.85], "O79": [1.03, 4.34, 5.45], "O80": [5.41, 4.87, 2.31], "O81": [4.33, 0.74, 5.38], "O82": [11.78, 2.87, 6.78], "O83": [4.54, 8.76, 4.33], "O84": [1.07, 7.6, 8.81], "O86": [5.7, 6.06, 6.33], "O87": [10.31, 9.0, 9.44], "O88": [4.42, 0.73, 11.44], "O89": [1.93, 8.33, 3.19], "O90": [4.46, 7.84, 1.64], "O91": [7.65, 8.69, 8.17], "O92": [3.3, 3.54, 3.88], "O94": [0.93, -0.06, 6.67], "O98": [1.7, 1.31, 0.61], "O101": [13.33, 7.52, 6.01], "O103": [10.18, 5.51, 4.41], "Se105": [11.57, 4.52, 6.51]}}, {"charge": "0", "unpaired_electrons": 1, "carriers": "on or beside the defect", "lowest_of_the_charges_tried_at_fermi_levels": "above 3.66 eV", "formation_energy_in_r2scan_ev": 7.6, "bonds_of_the_added_Se": "O at 1.74, O at 1.87, O at 1.87 Å", "atoms_with_most_spin": [{"atom": "Se105", "spin": 0.51}, {"atom": "O82", "spin": 0.18, "from_the_added_atom_angstrom": 1.9, "bonds": "Se at 1.87, La at 2.44, La at 2.49, La at 2.51 Å"}, {"atom": "O76", "spin": 0.12, "from_the_added_atom_angstrom": 1.9, "bonds": "Al at 1.73, Se at 1.87, La at 2.59 Å"}], "other_minima": [{"uncorrected_energy_over_this_in_hse06_ev": 0.25, "unpaired_electrons": 1}], "unpaired_electrons_tried_in_either_method": [1], "starts": {"HSE06": 2, "r²SCAN": 29}, "largest_force_ev_per_angstrom": 0.02, "relaxed_positions_of_atoms_that_moved_over_0.15_angstrom": {"Al2": [11.83, 7.38, 7.16], "Al3": [4.43, 1.61, 6.92], "Al5": [3.01, 4.8, 9.57], "Al7": [3.66, 4.58, 2.62], "Al10": [12.04, 9.13, 9.61], "Al11": [4.42, 10.39, 8.5], "Al12": [4.47, 2.36, 10.83], "Al14": [6.74, 3.72, 2.55], "Al15": [9.17, 4.13, 4.62], "Al17": [2.15, 10.67, 10.61], "Al18": [3.29, 1.61, 1.34], "Al19": [5.04, 1.13, 3.83], "La21": [5.04, 10.05, 0.93], "La26": [9.72, 8.32, 4.83], "La27": [6.01, 9.94, 5.48], "La30": [2.12, 9.07, 6.03], "La33": [11.07, 6.07, 10.17], "La35": [4.9, 7.09, 8.3], "La38": [1.25, 1.47, 8.37], "La39": [0.63, 5.88, 3.64], "O44": [6.38, 10.93, 3.01], "O47": [5.03, 0.41, 8.07], "O50": [3.28, 5.47, 7.97], "O51": [6.11, 2.7, 10.35], "O53": [12.38, 10.76, 10.15], "O55": [9.67, 9.99, 6.61], "O56": [2.89, 10.99, 9.02], "O57": [7.83, 4.66, 3.56], "O58": [3.69, 3.3, 1.11], "O61": [9.53, 4.56, 8.94], "O64": [12.21, 8.52, -0.34], "O65": [2.21, 5.36, 1.91], "O67": [11.67, 2.86, 9.9], "O68": [3.25, 3.05, 9.78], "O70": [3.66, 6.11, 3.97], "O71": [8.17, 3.83, 6.05], "O72": [6.23, 2.51, 3.99], "O73": [10.91, 7.8, 2.83], "O75": [3.67, 0.8, 2.79], "O76": [12.19, 5.83, 7.84], "O79": [1.19, 4.42, 5.6], "O81": [4.36, 0.75, 5.39], "O82": [11.97, 2.57, 6.32], "O83": [4.34, 8.73, 4.45], "O84": [0.83, 8.21, 8.07], "O87": [10.3, 9.23, 9.37], "O88": [4.41, 0.66, 11.43], "O90": [4.49, 7.82, 1.76], "O92": [3.38, 3.4, 3.9], "O94": [0.83, -0.26, 6.75], "O95": [4.19, 9.22, 7.18], "O98": [1.72, 1.28, 0.69], "O101": [12.26, 7.8, 5.53], "O103": [10.18, 5.55, 4.4], "Se105": [11.81, 4.38, 6.73]}}]}